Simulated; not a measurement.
{"formula": "CoPS3", "space_group": "C2/m", "property": "sound speeds, the Debye temperature, and rough estimates of the thermal conductivity", "method": {"name": "Christoffel's equation for sound, starting from the crystal as relaxed in vdW-DF3-opt2", "program": "VASP 6.6.1", "run_in": "vdW-DF3-opt2", "by_quantity": ["Debye temperature, longitudinal speed of sound, transverse speed of sound: vdW-DF3-opt2, from the elastic constants"], "in_general": "The elastic constants, from strained cells in the ground state's own method, give the speeds and the Debye temperature. Cahill's model gives the conductivity of a glass, and Slack's formula a rough one for the crystal, with no scattering calculated and the anharmonicity guessed from Poisson's ratio. In our test on 51 measured crystals, with r²SCAN's elastic constants, Slack's was typically off by a factor of 2.6, either way. The ground state's own program gives the stresses. Our own scripts fit the elastic constants to them, and apply the published formulas."}, "structure": {"cell": {"a": 5.807, "b": 10.004, "c": 6.234, "beta": 107.75}, "sites": [["Co", "4g", 0, 0.1677, 0], ["P", "4i", 0.4378, 0, 0.8113], ["S", "4i", 0.2062, 0, 0.2279], ["S", "8j", 0.2403, 0.1833, 0.7712]], "relaxed_in": "vdW-DF3-opt2", "starting_structure": "a calculated one from the Materials Project"}, "values": {"longitudinal_sound_speed_of_a_polycrystal_in_km/s": 4.33, "shear_sound_speed_of_a_polycrystal_in_km/s": 2.22, "Debye_mean_of_the_sound_speeds_in_km/s": 2.19, "highest_sound_speed_in_any_direction_in_km/s": 6.14, "lowest_sound_speed_in_any_direction_in_km/s": 1.14, "acoustic_impedance_of_a_polycrystal_in_MRayl": 15.5, "Debye_temperature_from_the_elastic_constants_in_K": 253, "least_lattice_thermal_conductivity_at_300_K_by_Cahill's_model_in_W/(m_K)": 0.68, "lattice_thermal_conductivity_at_300_K_by_Slack's_formula_in_W/(m_K)": null}, "notes_on_the_results": {"notes": ["Sound, from the elastic constants by VASP's vdW-DF3-opt2: in a polycrystal 4.33 km/s lengthwise and 2.22 in shear, from a bulk modulus of 43.7 GPa, a shear modulus of 17.7 GPa and a density of 3.58 g/cm³. Its acoustic impedance is 15.5 MRayl.", "The three waves' speeds in km/s are 6.02, 3.16 and 1.52 along a; 6.14, 3.16 and 1.14 along b; 3.27, 2.12 and 1.50 along c. Over all directions they range from 1.14 to 6.14.", "Debye temperature: 253 K, from a mean speed of 2.19 km/s, which is over the single crystal's directions and weights the slowest waves most.", "Cahill's model gives 0.68 W/(m K) at 300 K for the conductivity that its lattice would have as a glass, which is roughly the least that it could have.", "In vdW-DF3-opt2 it is a metal, whose electrons carry and scatter heat, so Slack's estimate is left out."]}, "run_times": {"this_calculation": ["The learned potential PET-OMat, finite-difference Hessian to precondition DFT's relaxation, 8 runs (10 atoms): 9 to 11 s each on 4 vCPUs (Intel Xeon), summing to 79 s.", "VASP, vdW-DF3-opt2 relaxation in a fixed cell for the elastic constants, 8 runs (10 atoms, 900 k-points): from 15 min (4 steps) to 64 min (5 steps) on 16 vCPUs, summing to 5.1 h.", "Together these used 82 vCPU-hours."]}}